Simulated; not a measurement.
{"material": "amorphous Lu₀.₆Zr₀.₄O₁.₀₃N₀.₄₄ on GaN", "family": "amorphous insulators on GaN and silicon carbide", "design": {"channel": "GaN", "host": "Lu", "guest": "Zr", "share": 0.4, "nitrogen": 0.3}, "what": "one cell of amorphous Lu₀.₆Zr₀.₄O₁.₀₃N₀.₄₄", "formula": "Lu24Zr16N18O41", "method": "Quenched from the melt with the learned potential PET-MAD, which also gave the vibrations, and relaxed with its cell in r²SCAN (our DFT code). The gap with vibrations is from one snapshot, so its difference from the gap at rest is noisy. A gap is at Γ. It passes over one filled level for every 20 anions, and up to as many empty ones that are spread over fewer than ten atoms. The optical permittivity is from r²SCAN in VASP.", "check_against_measurements": {"summary": "Barriers for holes were compared with 18 photoemission values from three groups, mostly of simple oxides on GaN. A change of insulator within one group's values was 0.63 eV off, against 1.03 eV for predicting no change, but among the metal oxides alone it was hardly better than predicting no change. Barriers for electrons failed the same check (1.6 eV off, no better than no change), and oxynitrides, the interface's own dipole and the other properties are unchecked.", "properties": {"barrier for holes": {"bar": "missed, with an error in a change of 0.63 eV, where 0.5 was allowed and predicting no change gives 1.03", "least_change_taken_as_resolved": "0.65 eV"}}, "failed": {"barrier for electrons": "an error in a change of 1.63 eV, against a bar of 0.50 and 1.60 for predicting no change"}}, "known_limit": "Against 12 measured cases on GaN and SiC, ten of this method's conduction edges were within about 0.8 eV, as often high as low. MgO's was about 3 eV too low, and that of an oxide of Al and Ti 1.5 eV too high. So a change in the barrier for electrons between insulators was no better than predicting none.", "caveats": ["By our own rule, a cell is partly crystallised if its cations' strongest Bragg peak is over half a perfect crystal's. Glassy ones have 0.15 to 0.4 of it, and some lie between.", "The hybrid's gaps of these glasses can miss those of real films by about 2 eV either way. Silica's is 9.9 eV against a measured 8.9 (Afanas'ev and Stesmans, 2000), and MgO's barriers on GaN are 2.3 eV for holes and 0.1 for electrons, against a measured 1.2 and 2.8 (Supardan and colleagues, 2019)."], "quench_ps": 14.1, "partly_crystallised": false, "density_g_cm3": 7.54, "optical_permittivity_zz": 4.716, "gap_ev": {"r2scan": 2.886, "hse06": 3.697, "dielectric_dependent_pbe0": 4.14, "dielectric_dependent_pbe0_with_vibrations": 3.932}, "cations": {"Lu": {"anions_around": 5.833, "median_bond_angstrom": 2.239}, "Zr": {"anions_around": 5.688, "median_bond_angstrom": 2.124}}, "largest_force_left_ev_angstrom": 0.027, "structure_from_learned_potential": {"lattice_angstrom": [[11.3, 0.0, 0.0], [0.0, 11.3, 0.0], [0.0, 0.0, 11.3]], "sites_fractional": [["O", 0.6768, 0.7372, 0.43], ["Zr", 0.5406, 0.3122, 0.5815], ["N", 0.1178, 0.9546, 0.9332], ["O", 0.8644, 0.108, 0.8193], ["Lu", 0.1056, 0.5979, 0.106], ["Zr", 0.1046, 0.6717, 0.5948], ["N", 0.6332, 0.0382, 0.7292], ["Lu", 0.7961, 0.6556, 0.2894], ["O", 0.3662, 0.0189, 0.7615], ["O", 0.0229, 0.5448, 0.9417], ["Lu", 0.6332, 0.9573, 0.558], ["O", 0.5343, 0.4757, 0.9524], ["Zr", 0.6455, 0.5553, 0.8308], ["O", 0.9498, 0.3209, 0.9822], ["N", 0.7191, 0.2844, 0.6092], ["Lu", 0.4745, 0.5962, 0.0836], ["Lu", 0.1009, 0.2445, 0.6097], ["Lu", 0.3264, 0.8362, 0.4908], ["N", 0.9515, 0.6659, 0.433], ["Lu", 0.8407, 0.4373, 0.6538], ["O", 0.9868, 0.1704, 0.4792], ["O", 0.3859, 0.7308, 0.1936], ["Zr", 0.3174, 0.6461, 0.8226], ["Lu", 0.9558, 0.7039, 0.842], ["N", 0.4689, 0.1996, 0.1832], ["O", 0.6781, 0.089, 0.4197], ["O", 0.4428, 0.9463, 0.3881], ["O", 0.3383, 0.8253, 0.8686], ["N", 0.7679, 0.6313, 0.9375], ["Zr", 0.3469, 0.189, 0.7945], ["Zr", 0.3123, 0.5974, 0.3175], ["N", 0.1211, 0.4909, 0.5421], ["Lu", 0.5378, 0.8003, 0.2946], ["N", 0.4978, 0.6754, 0.7922], ["N", 0.1888, 0.2366, 0.9098], ["N", 0.6288, 0.9575, 0.2038], ["O", 0.9451, 0.6131, 0.6783], ["O", 0.9262, 0.849, 0.7023], ["O", 0.8479, 0.1649, 0.2661], ["Zr", 0.9976, 0.9107, 0.0685], ["Lu", 0.7816, 0.9341, 0.803], ["Lu", 0.2794, 0.8284, 0.0536], ["Lu", 0.0415, 0.1364, 0.2785], ["N", 0.1011, 0.083, 0.7065], ["O", 0.6787, 0.8124, 0.6859], ["N", 0.4677, 0.2289, 0.4402], ["Zr", 0.6973, 0.1969, 0.7867], ["O", 0.7077, 0.5765, 0.6483], ["Lu", 0.7287, 0.7922, 0.0589], ["Zr", 0.8286, 0.2111, 0.0799], ["N", 0.7427, 0.3692, 0.1169], ["O", 0.0257, 0.9705, 0.3605], ["O", 0.2887, 0.6273, 0.0021], ["O", 0.5128, 0.254, 0.7469], ["O", 0.8764, 0.8521, 0.9489], ["O", 0.6331, 0.6736, 0.1756], ["O", 0.344, 0.4618, 0.4304], ["Lu", 0.3607, 0.319, 0.3043], ["Lu", 0.5398, 0.6626, 0.5885], ["O", 0.15, 0.8621, 0.5771], ["O", 0.296, 0.6521, 0.6279], ["O", 0.1997, 0.7169, 0.4084], ["Lu", 0.809, 0.2352, 0.4428], ["O", 0.0035, 0.3441, 0.7319], ["O", 0.4706, 0.8517, 0.6101], ["Zr", 0.5029, 0.8709, 0.7879], ["O", 0.7531, 0.404, 0.8279], ["Lu", 0.5635, 0.3139, 0.05], ["Zr", 0.846, 0.4769, 0.0224], ["O", 0.4197, 0.4753, 0.204], ["Zr", 0.0991, 0.3916, 0.8698], ["O", 0.1391, 0.7209, 0.7787], ["O", 0.8197, 0.9258, 0.5017], ["O", 0.482, 0.4781, 0.6195], ["Zr", 0.2937, 0.4651, 0.6006], ["N", 0.8642, 0.8162, 0.2086], ["Lu", 0.0471, 0.7928, 0.3187], ["N", 0.1149, 0.7852, 0.1395], ["Zr", 0.024, 0.5034, 0.3889], ["O", 0.2852, 0.2868, 0.6422], ["O", 0.9214, 0.5547, 0.176], ["O", 0.8817, 0.408, 0.4475], ["O", 0.6165, 0.8901, 0.934], ["N", 0.1596, 0.5117, 0.2635], ["Lu", 0.8176, 0.7352, 0.5761], ["Lu", 0.9958, 0.9812, 0.5628], ["Zr", 0.0419, 0.1152, 0.8835], ["Lu", 0.2905, 0.1545, 0.0802], ["O", 0.2415, 0.4783, 0.7925], ["Lu", 0.797, 0.9747, 0.3069], ["O", 0.4364, 0.6948, 0.4261], ["O", 0.3655, 0.9866, 0.0852], ["N", 0.9861, 0.0892, 0.0921], ["O", 0.2107, 0.2117, 0.2467], ["Zr", 0.5226, 0.0963, 0.3253], ["Lu", 0.1974, 0.917, 0.7631], ["O", 0.4275, 0.1929, 0.9527], ["Lu", 0.5484, 0.0382, 0.0463], ["N", 0.6808, 0.1706, 0.9804]]}, "structure_after_r2scan": {"lattice_angstrom": [[11.095, -0.124, -0.08], [-0.124, 11.578, 0.209], [-0.08, 0.209, 11.264]], "sites_fractional": [["O", 0.6756, 0.7394, 0.4298], ["Zr", 0.5327, 0.316, 0.5781], ["N", 0.1251, 0.9558, 0.9352], ["O", 0.8666, 0.1064, 0.8162], ["Lu", 0.1072, 0.5992, 0.1093], ["Zr", 0.1062, 0.67, 0.5921], ["N", 0.6367, 0.0339, 0.7186], ["Lu", 0.7953, 0.6634, 0.2932], ["O", 0.3693, 0.0136, 0.7604], ["O", 0.0226, 0.5431, 0.9459], ["Lu", 0.6301, 0.9551, 0.5488], ["O", 0.5265, 0.4762, 0.9554], ["Zr", 0.643, 0.5547, 0.8338], ["O", 0.9511, 0.3265, 0.992], ["N", 0.7137, 0.2887, 0.6073], ["Lu", 0.4738, 0.595, 0.0864], ["Lu", 0.0937, 0.2486, 0.6106], ["Lu", 0.3258, 0.837, 0.4868], ["N", 0.9517, 0.6683, 0.4354], ["Lu", 0.8373, 0.4425, 0.6548], ["O", 0.9838, 0.1692, 0.4778], ["O", 0.3862, 0.7279, 0.1938], ["Zr", 0.3138, 0.6452, 0.8275], ["Lu", 0.9578, 0.7, 0.8431], ["N", 0.4628, 0.2076, 0.1787], ["O", 0.6806, 0.0886, 0.414], ["O", 0.4494, 0.948, 0.3901], ["O", 0.3415, 0.8221, 0.8719], ["N", 0.7661, 0.63, 0.9441], ["Zr", 0.3397, 0.1778, 0.7896], ["Zr", 0.3165, 0.5922, 0.327], ["N", 0.1206, 0.4974, 0.5426], ["Lu", 0.5376, 0.8032, 0.2921], ["N", 0.4983, 0.6778, 0.7968], ["N", 0.1852, 0.2349, 0.9094], ["N", 0.6273, 0.9633, 0.2029], ["O", 0.9442, 0.6155, 0.6804], ["O", 0.9331, 0.8511, 0.7003], ["O", 0.8489, 0.1714, 0.2626], ["Zr", 0.9981, 0.9092, 0.0683], ["Lu", 0.7895, 0.9331, 0.7961], ["Lu", 0.2819, 0.8295, 0.0548], ["Lu", 0.0418, 0.1382, 0.2771], ["N", 0.1106, 0.0848, 0.7048], ["O", 0.6805, 0.8139, 0.686], ["N", 0.4754, 0.2278, 0.434], ["Zr", 0.6945, 0.1873, 0.7775], ["O", 0.7066, 0.5823, 0.6497], ["Lu", 0.7295, 0.7884, 0.0528], ["Zr", 0.8286, 0.2113, 0.0748], ["N", 0.739, 0.361, 0.113], ["O", 0.0383, 0.9738, 0.3596], ["O", 0.2858, 0.6253, 0.0074], ["O", 0.5087, 0.2423, 0.7403], ["O", 0.8813, 0.8462, 0.9448], ["O", 0.631, 0.6792, 0.1775], ["O", 0.3493, 0.4536, 0.4395], ["Lu", 0.3611, 0.3216, 0.3026], ["Lu", 0.5353, 0.6632, 0.5936], ["O", 0.153, 0.8628, 0.5744], ["O", 0.2989, 0.6494, 0.6309], ["O", 0.1989, 0.7147, 0.4091], ["Lu", 0.8054, 0.2377, 0.4392], ["O", 0.9994, 0.3447, 0.7336], ["O", 0.4672, 0.8493, 0.6107], ["Zr", 0.5052, 0.8682, 0.786], ["O", 0.7569, 0.4148, 0.8316], ["Lu", 0.561, 0.3081, 0.0369], ["Zr", 0.8444, 0.4769, 0.0284], ["O", 0.421, 0.4835, 0.2168], ["Zr", 0.0942, 0.3878, 0.8755], ["O", 0.1419, 0.7206, 0.7795], ["O", 0.8223, 0.9249, 0.4948], ["O", 0.4837, 0.4788, 0.63], ["Zr", 0.2931, 0.4667, 0.6109], ["N", 0.8649, 0.8219, 0.2078], ["Lu", 0.0496, 0.7989, 0.32], ["N", 0.114, 0.7832, 0.1405], ["Zr", 0.019, 0.5086, 0.3872], ["O", 0.2825, 0.2892, 0.6422], ["O", 0.9167, 0.5559, 0.1847], ["O", 0.8814, 0.407, 0.4511], ["O", 0.6192, 0.893, 0.933], ["N", 0.1605, 0.5111, 0.2682], ["Lu", 0.8173, 0.7384, 0.5768], ["Lu", 0.0021, 0.9817, 0.5571], ["Zr", 0.0467, 0.1094, 0.88], ["Lu", 0.2884, 0.1495, 0.0817], ["O", 0.2393, 0.4787, 0.7978], ["Lu", 0.7987, 0.9796, 0.3005], ["O", 0.4356, 0.6977, 0.4279], ["O", 0.3637, 0.9847, 0.0997], ["N", 0.9832, 0.0839, 0.0912], ["O", 0.2101, 0.2153, 0.2431], ["Zr", 0.5215, 0.0999, 0.318], ["Lu", 0.1981, 0.9133, 0.7643], ["O", 0.4245, 0.1785, 0.9481], ["Lu", 0.5477, 0.0338, 0.0392], ["N", 0.679, 0.1692, 0.9716]]}, "run_times": ["r²SCAN and HSE06 on the channel's crystal in our DFT code (4 atoms): 11 s on 16 vCPUs (Intel Xeon).", "melt, quench and vibrations of the glass with PET-MAD, 6 runs (99 atoms): 1,496 to 2,060 s each on 4 vCPUs (AMD EPYC).", "r²SCAN relaxation of the glass in our DFT code, 6 runs (99 atoms): 400 to 1,873 s each on 16 vCPUs (Intel Xeon).", "levels of the glass in our DFT code, once with HSE06 and twice with dielectric-dependent PBE0, 6 runs (99 atoms): 741 to 2,128 s each on 16 vCPUs (Intel Xeon).", "melt and quench of the insulator on the channel with PET-MAD, 10 runs (287 atoms): 1,077 to 1,983 s each on 16 vCPUs (AMD EPYC).", "r²SCAN relaxation of the stack in our DFT code, 10 runs (377 atoms): 534 to 1,652 s each on 16 vCPUs (Intel Xeon)."]}